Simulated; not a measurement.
{"series": "Monolayers with Ta as an interstitial", "what_changes": "the host", "about": "These values are gathered from the members' own records, and the series may have further members that aren't given here. A pair of members is compared in the methods that have both. The methods disagree on it if two put it in opposite orders, each by more than any stated margin, and it's otherwise too close to tell if one is within that margin. Signs are counted likewise. A percentage is null where the mean size is within the margin. Agreement between methods doesn't show that they're right.", "quantities": [{"quantity": "the neutral defect's formation energy, with every element from its own phase, in eV", "methods_and_checks": ["Plane-wave DFT, of single defects or pairs in free-standing monolayers, in cells of 72 to 252 sites at Γ, with no spin–orbit coupling. Each charge's lowest shape and spin was searched for, and charged cells are corrected to a lone defect. HSE06, r²SCAN+rVV10 and rev-vdW-DF2 are relaxed on their own lattices. The screened hybrid, whose exact exchange follows the sheet's screening, is a single point on HSE06's structure. X_Y is X on a site of Y, v a vacancy, ad an adatom and i an interstitial. The levels missed their lab check, by about 15% of the gap against 12 that were measured on substrates, and ordered those no better than chance. HSE06's type of doping was right in 24 of 26 cases. No formation energy was checked against a measurement."], "members": [{"member": "Ta_i in MoS₂", "note": "At the charge 0 the same atoms were 1.8 eV lower as another defect, in HSE06, which isn't counted.", "HSE06": 4.49, "r²SCAN+rVV10": 4.42, "rev-vdW-DF2": 4.43}, {"member": "Ta_i in WS₂", "note": "At the charge 0 the same atoms were 2.1 eV lower as another defect, in HSE06, which isn't counted.", "HSE06": 5.37, "r²SCAN+rVV10": 5.32, "rev-vdW-DF2": 5.18}, {"member": "Ta_i in WSe₂", "note": "At the charge 0 the same atoms were 2.1 eV lower as another defect, in HSE06, which isn't counted.", "HSE06": 4.89, "r²SCAN+rVV10": 4.89, "rev-vdW-DF2": 4.95}, {"member": "Ta_i in MoSe₂", "note": "At the charge 0 the same atoms were 1.1 eV lower as another defect, in HSE06, which isn't counted.", "HSE06": 3.73, "r²SCAN+rVV10": 3.9, "rev-vdW-DF2": 4.04}, {"member": "Ta_i in MoTe₂", "HSE06": 1.55, "r²SCAN+rVV10": 1.79, "rev-vdW-DF2": 1.97}, {"member": "Ta_i in SnSe₂", "note": "The defect overlaps its images, so this value depends on the cell's size. In r²SCAN+rVV10 it moves by +0.20 eV from Γ to the zone's boundary. In rev-vdW-DF2 a carrier spreads over the cell, unlike in HSE06. At the charge 0 the same atoms were 1.3 eV lower as another defect, in HSE06, which isn't counted.", "HSE06": 0.2, "r²SCAN+rVV10": 0.37, "rev-vdW-DF2": -0.31}], "agreement": {"margin": 0.1, "all methods": {"on_each_member's_sign": {"agree": 5, "disagree": 1}, "on_each_pair's_order": {"agree": 15, "disagree": 0}}, "r²SCAN+rVV10 against HSE06": {"on_each_member's_sign": {"agree": 6, "disagree": 0}, "on_each_pair's_order": {"agree": 15, "disagree": 0}, "mean_difference": 0.0767, "mean_absolute_difference_as_percent_of_the_mean_size": 3.5, "mean_absolute_difference_in_changes_between_members_as_percent_of_their_mean_size": 6.5}, "rev-vdW-DF2 against HSE06": {"on_each_member's_sign": {"agree": 5, "disagree": 1}, "on_each_pair's_order": {"agree": 15, "disagree": 0}, "mean_difference": 0.005, "mean_absolute_difference_as_percent_of_the_mean_size": 7.7, "mean_absolute_difference_in_changes_between_members_as_percent_of_their_mean_size": 17.1}}}, {"quantity": "the (+1/0) level, in eV above the middle of each method's own gap", "methods_and_checks": ["Plane-wave DFT, of single defects or pairs in free-standing monolayers, in cells of 72 to 252 sites at Γ, with no spin–orbit coupling. Each charge's lowest shape and spin was searched for, and charged cells are corrected to a lone defect. HSE06, r²SCAN+rVV10 and rev-vdW-DF2 are relaxed on their own lattices. The screened hybrid, whose exact exchange follows the sheet's screening, is a single point on HSE06's structure. X_Y is X on a site of Y, v a vacancy, ad an adatom and i an interstitial. The levels missed their lab check, by about 15% of the gap against 12 that were measured on substrates, and ordered those no better than chance. HSE06's type of doping was right in 24 of 26 cases. No formation energy was checked against a measurement."], "members": [{"member": "Ta_i in MoS₂", "note": "HSE06's gap is 2.22 eV. At the charge +1 the same atoms were 0.3 eV lower as another defect, in HSE06, which isn't counted. At the charge 0 the same atoms were 1.8 eV lower as another defect, in HSE06, which isn't counted.", "HSE06": -0.54, "screened hybrid": -0.5, "r²SCAN+rVV10": -0.54, "rev-vdW-DF2": -0.63}, {"member": "Ta_i in WS₂", "note": "HSE06's gap is 2.36 eV. At the charge +1 the same atoms were 1.9 eV lower as another defect, in r²SCAN+rVV10's rough search, which isn't counted. At the charge 0 the same atoms were 2.1 eV lower as another defect, in HSE06, which isn't counted.", "HSE06": -0.66, "screened hybrid": -0.63, "r²SCAN+rVV10": -0.63, "rev-vdW-DF2": -0.71}, {"member": "Ta_i in WSe₂", "note": "HSE06's gap is 2.08 eV. At the charge +1 the same atoms were 1.2 eV lower as another defect, in r²SCAN+rVV10's rough search, which isn't counted. At the charge 0 the same atoms were 2.1 eV lower as another defect, in HSE06, which isn't counted.", "HSE06": 0.02, "screened hybrid": 0.03, "r²SCAN+rVV10": 0.04, "rev-vdW-DF2": 0.03}, {"member": "Ta_i in MoSe₂", "note": "HSE06's gap is 1.98 eV. At the charge 0 the same atoms were 1.1 eV lower as another defect, in HSE06, which isn't counted.", "HSE06": -0.1, "screened hybrid": -0.06, "r²SCAN+rVV10": -0.06, "rev-vdW-DF2": -0.05}, {"member": "Ta_i in MoTe₂", "note": "HSE06's gap is 1.57 eV.", "HSE06": -0.06, "screened hybrid": -0.01, "r²SCAN+rVV10": -0.06, "rev-vdW-DF2": 0.02}, {"member": "Ta_i in SnSe₂", "note": "HSE06's gap is 1.52 eV. In rev-vdW-DF2 a carrier spreads over the cell, unlike in HSE06. At the charge 0 the same atoms were 1.3 eV lower as another defect, in HSE06, which isn't counted.", "HSE06": 0.39, "screened hybrid": 0.36, "r²SCAN+rVV10": 0.2, "rev-vdW-DF2": 0.02}], "agreement": {"margin": 0.1, "all methods": {"on_each_member's_sign": {"agree": 2, "disagree": 0, "too_close_to_tell": 4}, "on_each_pair's_order": {"agree": 8, "disagree": 0, "too_close_to_tell": 7}}, "screened hybrid against HSE06": {"on_each_member's_sign": {"agree": 3, "disagree": 0, "too_close_to_tell": 3}, "on_each_pair's_order": {"agree": 12, "disagree": 0, "too_close_to_tell": 3}, "mean_difference": 0.0233, "mean_absolute_difference_as_percent_of_the_mean_size": 11.3, "mean_absolute_difference_in_changes_between_members_as_percent_of_their_mean_size": 7.2}, "r²SCAN+rVV10 against HSE06": {"on_each_member's_sign": {"agree": 3, "disagree": 0, "too_close_to_tell": 3}, "on_each_pair's_order": {"agree": 11, "disagree": 0, "too_close_to_tell": 4}, "mean_difference": -0.0167, "mean_absolute_difference_as_percent_of_the_mean_size": 15.8, "mean_absolute_difference_in_changes_between_members_as_percent_of_their_mean_size": 18.1}, "rev-vdW-DF2 against HSE06": {"on_each_member's_sign": {"agree": 2, "disagree": 0, "too_close_to_tell": 4}, "on_each_pair's_order": {"agree": 8, "disagree": 0, "too_close_to_tell": 7}, "mean_difference": -0.0617, "mean_absolute_difference_as_percent_of_the_mean_size": 36.7, "mean_absolute_difference_in_changes_between_members_as_percent_of_their_mean_size": 39.2}}}, {"quantity": "the (0/-1) level, in eV above the middle of each method's own gap", "methods_and_checks": ["Plane-wave DFT, of single defects or pairs in free-standing monolayers, in cells of 72 to 252 sites at Γ, with no spin–orbit coupling. Each charge's lowest shape and spin was searched for, and charged cells are corrected to a lone defect. HSE06, r²SCAN+rVV10 and rev-vdW-DF2 are relaxed on their own lattices. The screened hybrid, whose exact exchange follows the sheet's screening, is a single point on HSE06's structure. X_Y is X on a site of Y, v a vacancy, ad an adatom and i an interstitial. The levels missed their lab check, by about 15% of the gap against 12 that were measured on substrates, and ordered those no better than chance. HSE06's type of doping was right in 24 of 26 cases. No formation energy was checked against a measurement."], "members": [{"member": "Ta_i in MoS₂", "note": "HSE06's gap is 2.22 eV. At the charge 0 the same atoms were 1.8 eV lower as another defect, in HSE06, which isn't counted.", "HSE06": 0.34, "screened hybrid": 0.37, "r²SCAN+rVV10": 0.32, "rev-vdW-DF2": 0.26}, {"member": "Ta_i in WS₂", "note": "HSE06's gap is 2.36 eV. At the charge 0 the same atoms were 2.1 eV lower as another defect, in HSE06, which isn't counted.", "HSE06": 0.34, "screened hybrid": 0.36, "r²SCAN+rVV10": 0.34, "rev-vdW-DF2": 0.27}, {"member": "Ta_i in WSe₂", "note": "HSE06's gap is 2.08 eV. At the charge 0 the same atoms were 2.1 eV lower as another defect, in HSE06, which isn't counted. At the charge -1 the same atoms were 0.7 eV lower as another defect, in r²SCAN+rVV10's rough search, which isn't counted.", "HSE06": 0.44, "screened hybrid": 0.52, "r²SCAN+rVV10": 0.5, "rev-vdW-DF2": 0.46}, {"member": "Ta_i in MoSe₂", "note": "HSE06's gap is 1.98 eV. At the charge 0 the same atoms were 1.1 eV lower as another defect, in HSE06, which isn't counted.", "HSE06": 0.67, "screened hybrid": 0.79, "r²SCAN+rVV10": 0.73, "rev-vdW-DF2": 0.68}, {"member": "Ta_i in MoTe₂", "note": "HSE06's gap is 1.57 eV.", "HSE06": 0.18, "screened hybrid": 0.31, "r²SCAN+rVV10": 0.31, "rev-vdW-DF2": 0.28}, {"member": "Ta_i in SnSe₂", "note": "HSE06's gap is 1.52 eV. In rev-vdW-DF2 a carrier spreads over the cell, unlike in HSE06. At the charge 0 the same atoms were 1.3 eV lower as another defect, in HSE06, which isn't counted.", "HSE06": 0.64, "screened hybrid": 0.66, "r²SCAN+rVV10": 0.56, "rev-vdW-DF2": 0.45}], "agreement": {"margin": 0.1, "all methods": {"on_each_member's_sign": {"agree": 6, "disagree": 0}, "on_each_pair's_order": {"agree": 8, "disagree": 0, "too_close_to_tell": 7}}, "screened hybrid against HSE06": {"on_each_member's_sign": {"agree": 6, "disagree": 0}, "on_each_pair's_order": {"agree": 9, "disagree": 0, "too_close_to_tell": 6}, "mean_difference": 0.0667, "mean_absolute_difference_as_percent_of_the_mean_size": 15.3, "mean_absolute_difference_in_changes_between_members_as_percent_of_their_mean_size": 26.1}, "r²SCAN+rVV10 against HSE06": {"on_each_member's_sign": {"agree": 6, "disagree": 0}, "on_each_pair's_order": {"agree": 8, "disagree": 0, "too_close_to_tell": 7}, "mean_difference": 0.025, "mean_absolute_difference_as_percent_of_the_mean_size": 13.4, "mean_absolute_difference_in_changes_between_members_as_percent_of_their_mean_size": 39.1}, "rev-vdW-DF2 against HSE06": {"on_each_member's_sign": {"agree": 6, "disagree": 0}, "on_each_pair's_order": {"agree": 8, "disagree": 0, "too_close_to_tell": 7}, "mean_difference": -0.035, "mean_absolute_difference_as_percent_of_the_mean_size": 18.0, "mean_absolute_difference_in_changes_between_members_as_percent_of_their_mean_size": 53.0}}}]}